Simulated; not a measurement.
{"material": "amorphous Sb₄₈Te₅₂", "nominal_atomic_percent": {"Sb": 48.0, "Te": 52.0}, "how_its_cells_were_made": "A learned potential (a NEP) cooled 6 melts of about 100 atoms (starting temperature 1200 K) at 2.1 to 6.3 K/ps, under 0.3 GPa, and another, PET-MAD, annealed them. VASP, in r²SCAN+rVV10 without spin, then relaxed each glass's atoms and volume at 0 K. The melts were cooled under a load, which was chosen to bring six trial glasses near their measured densities. So fast a quench leaves more disorder than a real glass has, and the composition may really crystallise or unmix.", "remarks": ["Some of these results are doubtful; see the notes after them."], "cell": "Number 1 of 5. One cell's values scatter about the glass's.", "atoms_in_the_cell": {"Sb": 48, "Te": 52}, "structure": {"method": "A learned potential's quench, last relaxed in r²SCAN+rVV10 by our DFT code.", "cubic_cell_side_angstrom": 15.151, "positions_angstrom": {"Sb": [[1.27, 11.48, 13.31], [9.62, 6.99, 12.01], [14.11, 1.12, 3.93], [1.7, 7.78, 11.65], [7.05, 12.5, 14.76], [4.76, 2.7, 2.84], [14.03, 10.86, 11.6], [1.02, 12.93, 3.33], [2.77, 5.13, 11.04], [1.2, 4.32, 2.78], [14.71, 15.12, 13.33], [9.75, 0.59, 2.97], [11.03, 8.04, 5.41], [3.49, 0.03, 6.3], [9.33, 12.68, 10.67], [13.81, 7.38, 8.71], [14.35, 3.91, 14.58], [6.84, 11.13, 10.48], [8.25, 0.2, 11.35], [4.99, 8.24, 8.73], [14.64, 9.68, 4.55], [4.35, 9.6, 13.79], [4.4, 0.77, 10.32], [11.48, 3.18, 12.09], [7.93, 14.11, 6.6], [6.98, 9.79, 3.09], [8.74, 0.86, 0.24], [11.74, 13.0, 4.72], [8.68, 5.45, 8.19], [6.9, 4.2, 10.19], [6.93, 6.89, 2.58], [4.44, 4.15, 5.38], [14.07, 3.02, 9.85], [9.68, 3.06, 6.88], [8.48, 3.83, 4.33], [4.6, 8.34, 5.75], [9.86, 4.6, 0.19], [3.91, 5.3, 14.94], [6.7, 5.84, 5.34], [0.78, 11.38, 9.5], [12.68, 14.4, 8.83], [6.86, 1.47, 9.05], [10.55, 8.58, 0.21], [8.91, 13.18, 4.05], [6.01, 11.94, 6.66], [12.13, 3.27, 3.54], [3.3, 11.04, 3.3], [4.14, 0.01, 14.2]], "Te": [[8.18, 7.01, 14.92], [0.71, 8.85, 2.07], [14.04, 7.64, 11.69], [11.77, 6.05, 13.8], [6.53, 1.6, 4.72], [0.52, 2.56, 12.22], [7.11, 9.95, 13.1], [0.83, 2.09, 0.98], [8.78, 3.68, 12.8], [6.69, 4.05, 1.34], [10.74, 9.59, 12.69], [12.21, 4.18, 6.29], [13.68, 5.29, 2.28], [1.25, 8.66, 8.74], [6.23, 15.0, 1.12], [1.81, 13.95, 12.03], [11.03, 5.83, 9.79], [0.79, 3.02, 5.19], [4.67, 2.44, 12.77], [12.06, 14.26, 2.18], [12.88, 13.62, 11.75], [10.77, 1.38, 9.95], [4.24, 13.39, 8.41], [2.62, 10.36, 5.99], [7.77, 8.69, 9.22], [0.95, 13.87, 6.01], [12.13, 0.45, 5.99], [10.02, 6.38, 3.2], [4.6, 5.35, 8.74], [0.02, 0.65, 8.79], [12.01, 9.79, 8.4], [2.61, 6.36, 5.54], [1.26, 6.24, 14.33], [9.69, 13.66, 14.17], [5.02, 13.12, 4.26], [9.75, 12.42, 7.89], [13.85, 11.73, 7.48], [2.69, 15.0, 2.5], [2.99, 2.17, 8.26], [0.66, 4.9, 8.74], [5.82, 13.76, 12.32], [4.01, 11.94, 0.24], [5.07, 6.39, 12.61], [12.06, 1.87, 14.6], [3.51, 10.66, 11.27], [12.0, 9.88, 3.48], [14.03, 9.99, 0.38], [14.7, 12.72, 0.26], [13.93, 7.13, 5.56], [8.38, 9.71, 5.44], [9.0, 10.8, 1.37], [4.29, 7.5, 1.56]]}}, "density": {"method": "The volume that VASP's r²SCAN+rVV10 gave after the learned potential's quench.", "known_error": "It was about 4% under the measured density in 32 chalcogenide glasses and films.", "g_per_cm3": 5.96}, "thermal_conductivity": {"method": "Calculated by the harmonic theory of Allen and Feldman, in r²SCAN+rVV10 without spin, by our plane-wave PAW DFT code. That relaxed the cell's atoms again at its volume, to 0.003 eV/Å, and found its force constants by perturbation theory, at 300 eV and Γ. They were interpolated to 4×4×4 wavevectors. The long-ranged forces of the Born charges are left out in this cell, where the filled and empty levels at that k-point, which may be a defect's, lie within 0.5 eV, and the levels there are smeared by 0.05 eV. A mode's diffusivity sums its couplings to the others by the heat flux, and we gave that sum's delta function a Gaussian's standard deviation of 0.26 meV, which is four spacings of the lower half of the modes. The modes have Bose–Einstein statistics, and the structure is frozen at every temperature. Anharmonicity, the long free paths of sound waves, any electrons' heat and a film's interfaces are left out.", "known_error": "It usually reads low, and it failed its check on changes. For about 35 chalcogenide glasses and films at room temperature, it gave a median of about 0.75 of the measured value, and 0.6 to 1.15 for eight in ten. Most bulk selenides read about 0.7, as did Ge₂Sb₂Te₅, the best-measured film, while one laboratory's films and two Te-rich glasses mostly read high. It followed the changes among bulk Ge–Ga–Se glasses, but among like tellurides it did worse than assuming none. Other temperatures are unchecked, and many such glasses soften or crystallise below 600 K.", "cautions": ["Some of these results are doubtful; see the notes after them."], "at_300_k_w_per_m_k": 0.158, "along_x_y_and_z_at_300_k_w_per_m_k": [0.148, 0.162, 0.163], "by_temperature_w_per_m_k": {"100 K": 0.147, "150 K": 0.153, "200 K": 0.156, "250 K": 0.157, "300 K": 0.158, "400 K": 0.158, "500 K": 0.159, "600 K": 0.159}, "notes_on_the_results": {"cautions": ["In this cell, some interpolated modes away from Γ are imaginary, and are left out."]}}, "notes_on_the_results": {"remarks": ["5 of the 6 melts showed Bragg peaks at first, and ended amorphous only when cooled again, faster.", "1 of the 6 melts ended with crystallites or stacked layers, and is left out."]}, "run_times": ["r²SCAN+rVV10 relaxation, perturbation theory and Allen–Feldman sums in our DFT code (100 atoms): 2,976 s on 16 vCPUs (AMD EPYC)."]}